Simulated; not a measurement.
{"formula": "YZr5In6", "space_group": "Immm", "property": "orbital make-up of the electronic states", "method": {"name": "r²SCAN, with Löwdin's projections of the states", "program": "our DFT code", "known_error": "In our tests on 61 crystals, our DFT code and VASP agreed within 0.05 eV on a centre and 1 point on a share nine times in ten, but another choice of orbitals often changes a share by 10 to 60% of itself, and typically moves a centre by 0.1 eV, or by 0.3 for an early metal's d and 0.7 for a metal's p."}, "notes": ["Our DFT code projects the states on free atoms' orbitals, made orthogonal by Löwdin's method, and our own script averages over energy, so counts and shares are approximate.", "A shell's centre is the mean energy of the middle 80% of its filled states, over all its element's atoms, and its marks are the means around their 10% and 90% points. Its count includes its share of the bonds, so a formally empty shell has one too.", "Energies are from the Fermi level, and states are counted down to −17 eV. A shell may have gaps between its marks, so its centre is a mean and needn't be a level. Weight in a distant band can pull a mark far out, and the centre too.", "Densities of states are of both spins, and are converged to about 5%, except beside narrow peaks and in dips. Those at the Fermi level are averaged over about 0.1 eV, so beside a steep edge they take in its tail.", "The rest of the states lies in shells that aren't named, such as most elements' outer s, or in no orbital, as between the atoms. Most metals' empty p shells aren't projected on, so their neighbours' counts and shares take in part of that weight.", "The d shell of Y is wide enough to take in part of the neighbours' states, so its weight in the filled states and at the Fermi level can be too high.", "These states are calculated without spin–orbit coupling, which would split In 5p."], "caution": "The crystal's structure or ground state is in some doubt; see the notes after the results.", "structure": {"cell": {"a": 4.51, "b": 8.899, "c": 13.506}, "sites": [["Y", "2a", 0, 0, 0], ["Zr", "2d", 0.5, 0, 0.5], ["Zr", "4i", 0, 0, 0.3342], ["Zr", "4j", 0.5, 0, 0.1722], ["In", "4h", 0, 0.2465, 0.5], ["In", "8l", 0, 0.2517, 0.168]], "relaxed_in": "r²SCAN", "starting_structure": "a calculated one from the Alexandria database"}, "values": {"filled_shells": {"Y 4d": {"electrons_per_atom": 2.2, "centre_eV": -2.0, "lower_mark_eV": -5.7, "upper_mark_eV": -0.3}, "Zr 4d": {"electrons_per_atom": 3.1, "centre_eV": -1.53, "lower_mark_eV": -4.6, "upper_mark_eV": -0.3}, "In 5s": {"electrons_per_atom": 1.1, "centre_eV": -6.08, "lower_mark_eV": -8.1, "upper_mark_eV": -3.0}, "In 5p": {"electrons_per_atom": 2.3, "centre_eV": -2.68, "lower_mark_eV": -6.4, "upper_mark_eV": -0.8}}, "states_at_the_fermi_level_per_eV_per_atom": 0.61, "mean_states_per_eV_per_atom_in_ranges_from_the_fermi_level": {"−1.5 to 0 eV": 0.72, "−0.3 to 0 eV": 0.65, "0 to 0.3 eV": 0.6, "0 to 1.5 eV": 0.58}, "shares_at_the_fermi_level_percent": {"Zr 4d": 67, "In 5p": 16, "Y 4d": 10, "In 5s": 2, "the rest": 5}, "states_at_the_fermi_level_per_eV_per_atom_of_its_element": {"Y 4d": 0.71, "Zr 4d": 0.97, "In 5s": 0.029, "In 5p": 0.2}}, "ground_state": {"method": "r²SCAN", "program": "our DFT code", "energy_above_hull_meV_per_atom": 32, "magnetic_order": "ferromagnetic", "kind_of_order_is_decided_in_this_method": false}, "notes_on_the_results": {"notes": ["Within 1.5 eV of the Fermi level the density of states, per eV and atom and averaged over about 0.1 eV, is highest (0.87) at the lower end of that range. Within 1.5 eV of the Fermi level it is lowest (0.47) at +0.85 eV.", "The remaining notes are on the crystal's structure and ground state.", "The magnetic order is undecided, since the lowest states are too close to rank with confidence. DFT often gives a metal weak moments that the real one lacks, so this one's may not be real."]}, "run_times": {"this_property": ["Our DFT code, r²SCAN single point with density of states (12 atoms, 9×9×9 k-mesh, 16×16×16 k-mesh for the density of states, spin-polarised): 8.5 min on 16 vCPUs (Intel Xeon)."]}}